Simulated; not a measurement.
{"formula": "SrSnSe2", "space_group": "Cm", "property": "Raman spectrum", "method": {"name": "harmonic modes at Γ, from force constants by displacements in r²SCAN+rVV10, and Born charges and Raman tensors by perturbation theory in r²SCAN, with Placzek's formula for a powder's areas at 532 nm and 300 K, off resonance", "program": "The DFT code, with our own scripts for the modes, their symmetries and their areas", "known_error": "In our tests on 40 insulators, half of 110 measured Raman lines were met within 1.4%, and nine in ten within 7%; none of those crystals had an imaginary mode at Γ."}, "notes": ["Strongest means of largest area. Widths aren't calculated, and a narrow line may stand taller.", "A mode whose frequency is imaginary or zero has no Raman strength.", "Only a few kinds of bond are examined in naming a mode's motion, so it may also stretch others.", "A negative frequency is an imaginary one.", "Wavevectors q are in the reciprocal axes of the conventional cell.", "The values leave out spin–orbit coupling."], "caution": "Some of these results are doubtful; see the notes after them.", "structure": {"cell": {"a": 6.189, "b": 6.137, "c": 6.192, "beta": 89.62}, "sites": [["Sr", "2a", 0, 0, 0], ["Sn", "2a", 0.4827, 0, 0.5201], ["Se", "2a", 0.0305, 0, 0.5023], ["Se", "2a", 0.4986, 0, 0.9703]], "relaxed_in": "r²SCAN+rVV10", "starting_structure": "a calculated one from the Alexandria database"}, "values": {"lines_allowed_by_symmetry": 9, "strongest_line_cm-1": null, "strongest_line_percent_of_area": null, "strongest_line_efficiency_1e-9_per_cm_per_sr": null, "total_efficiency_1e-9_per_cm_per_sr": null, "lines": [{"frequency_cm-1": -29, "symmetry": "A″", "area_percent_of_strongest": null, "kinetic_energy_and_motion": "Se 64%, Sn 36%; stretches Sn–Se"}, {"frequency_cm-1": 54, "symmetry": "A′", "area_percent_of_strongest": null, "kinetic_energy_and_motion": "Se 43%, Sr 32%, Sn 25%"}, {"frequency_cm-1": 55, "symmetry": "A″", "area_percent_of_strongest": null, "kinetic_energy_and_motion": "Se 37%, Sr 32%, Sn 32%"}, {"frequency_cm-1": 83, "symmetry": "A′", "area_percent_of_strongest": null, "kinetic_energy_and_motion": "Se 45%, Sr 37%, Sn 18%"}, {"frequency_cm-1": 102, "symmetry": "A′", "area_percent_of_strongest": null, "kinetic_energy_and_motion": "Se 56%, Sn 43%; stretches Sn–Se"}, {"frequency_cm-1": 116, "symmetry": "A′", "area_percent_of_strongest": null, "kinetic_energy_and_motion": "Se 51%, Sn 47%; stretches Sn–Se"}, {"frequency_cm-1": 153, "symmetry": "A′", "area_percent_of_strongest": null, "kinetic_energy_and_motion": "Se 56%, Sr 43%"}, {"frequency_cm-1": 161, "symmetry": "A′", "area_percent_of_strongest": null, "kinetic_energy_and_motion": "Se 61%, Sr 37%"}, {"frequency_cm-1": 162, "symmetry": "A″", "area_percent_of_strongest": null, "kinetic_energy_and_motion": "Se 56%, Sr 44%"}], "optical_modes_by_where_symmetry_allows_them": {"Raman and infrared": "6A′ + 3A″"}, "mean_electronic_permittivity": 12.03}, "ground_state": {"method": "r²SCAN+rVV10", "program": "dft", "energy_above_hull_meV_per_atom": 18, "magnetic_order": "none"}, "notes_on_the_results": {"notes": ["In r²SCAN+rVV10 the least direct gap is only 0.55 eV, under our limit of 0.7 eV, below which a response of third order depends strongly on the gap, and may not be converged. So the lines' areas are unsettled, and nothing that rests on them counts as a value.", "By the unsettled areas, the line of largest area above 50 cm⁻¹, at 102 cm⁻¹ and of symmetry A′, has an efficiency of 95064 × 10⁻⁹ per cm and steradian, and 48% of the area of all the transverse lines above 50 cm⁻¹. Together, they have 199469 × 10⁻⁹ per cm and steradian.", "The line at 116 cm⁻¹ is 73% as strong as the strongest, so the calculation's error could make them change places.", "In the vibration at 102 cm⁻¹, with the largest move of an atom taken as 0.1 Å, the first-order changes of length include −0.07 to +0.17 Å for Sn–Se (2.79 to 3.08 Å long, and changing most at 2.80).", "For the three strongest lines by the unsettled areas, the sites with at least 15% of the kinetic energy are: Se1 (49%) and Sn (43%) in the A′ line at 102 cm⁻¹; Sn (47%) and Se2 (43%) in the A′ line at 116 cm⁻¹; Sr (32%), Sn (25%), Se2 (22%) and Se1 (21%) in the A′ line at 54 cm⁻¹. An element's sites are numbered in the structure's order.", "With a least direct gap of only 0.55 eV in r²SCAN+rVV10, the Raman strengths are rough, and in our test a gap of 1.2 eV gave ZnO the wrong strongest line. They grow fast as a gap narrows, so any error in the gap shows in them, and a laser of 2.33 eV that is near the real gap, or above it, gives other strengths, by resonance.", "An imaginary frequency means that in r²SCAN+rVV10 the crystal would distort along that vibration. Moving the atoms along the vibration at 29i cm⁻¹ would lower the space group to P1.", "Polar modes are given at their transverse frequencies, with only the Raman area that is scattered within about 15 cm⁻¹ of those. Their longitudinal and oblique waves scatter at other frequencies, up to 189 cm⁻¹, and are left out of the lines, the total and the shares.", "Its harmonic spectrum, by frozen waves, has a mode of 65i cm⁻¹ at the zone-boundary point q = (1, 0, 0), so the crystal may distort at 0 K, and all of this is for the undistorted structure.", "The remaining notes are on the crystal's structure and ground state.", "At its size, the gap in r²SCAN+rVV10 is typically 20 to 40% too narrow, by our tests, and can be under half the real one."]}, "run_times": {"this_property": ["r²SCAN+rVV10 finite-difference Γ-point phonons with their ground state, 2 runs (4 atoms): 42 s (300 k-points) and 2.8 min (1,280 k-points) on 16 vCPUs (AMD EPYC).", "r²SCAN DFPT permittivity and Born charges with their ground state (4 atoms, 300 k-points, 2,025-point k-mesh for the density and further k-points of its own for the field's response): 2.5 min on 16 vCPUs (AMD EPYC).", "r²SCAN DFPT Raman tensors and χ⁽²⁾ with their ground state (4 atoms, 144 k-points, 1,690-point k-mesh for the density and further k-points of its own for the field's response): 9.4 min on 16 vCPUs (AMD EPYC).", "Together these used 4.1 vCPU-hours."]}}